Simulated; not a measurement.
{"formula": "ZnInAlF6", "space_group": "Imma", "property": "Bader charges", "method": {"name": "r²SCAN, with Bader's analysis of the density", "program": "our DFT code", "known_error": "In our tests on over 100 crystals, our DFT code's and VASP's mean charges of an element differed by 0.01 e in the median, and by about 0.3 e at most, in perchlorates, where our DFT code's match a calculation with all the electrons."}, "notes": ["Sites are numbered by element in the order of the structure's list, and are given only where an element's atoms differ by 0.05 e or more.", "A Bader charge is not an oxidation state: in a salt it's usually smaller, and in an alloy it also counts how the atoms share the space.", "Our own script averages the atoms' charges, and gives any maximum of the density on a bond between two like atoms of a non-metal or metalloid to those atoms.", "The remaining notes are on the crystal's structure and ground state.", "The gap of a halide in r²SCAN is typically 25 to 35% too narrow, by our tests."], "structure": {"cell": {"a": 7.051, "b": 7.157, "c": 10.034}, "sites": [["Zn", "4a", 0, 0, 0], ["In", "4e", 0, 0.25, 0.6594], ["Al", "4c", 0.25, 0.25, 0.25], ["F", "4e", 0, 0.25, 0.2958], ["F", "4e", 0, 0.25, 0.9063], ["F", "16j", 0.2085, 0.0708, 0.1286]], "relaxed_in": "r²SCAN", "starting_structure": "a calculated one from the Alexandria database"}, "values": {"mean_charges_e": {"Zn": 1.54, "In": 0.95, "Al": 2.64, "F": -0.85}, "charges_of_unlike_sites_e": {"F1": -0.9, "F2": -0.79, "F3": -0.86}, "mean_basin_volumes_Å3": {"Zn": 8.4, "In": 32.1, "Al": 3.0, "F": 13.9}}, "ground_state": {"method": "r²SCAN", "program": "our DFT code", "energy_above_hull_meV_per_atom": 15, "magnetic_order": "none"}, "run_times": {"this_property": ["Our DFT code, r²SCAN single point with Bader charges (18 atoms, 144 k-points): 26 s on 4 vCPUs (AMD EPYC)."]}}